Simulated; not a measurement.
{"property": "how strain changes a hop's barrier", "host": "germanium", "formula": "Ge", "defect": "an interstitial Hf", "symbol": "Hf_i", "method": "Plane-wave PAW DFT, in a supercell of 256 sites with one k-point away from Γ, Gaussian smearing of 0.01 eV and no symmetry, at 0 K and without vibrations, dispersion or spin–orbit coupling. The starts are the lowest form and the highest saddle of the lowest path for long-range travel that a search with elastic bands had found in r²SCAN, without strain and with an older build. r²SCAN relaxed the atoms to 0.005 eV/Å without strain, and to 0.01 at each strain of the series. The saddle, to twice those forces, came from a minimum-mode search that tested its curvature and order once but not its ends, and was mostly followed by relaxations across that mode and our own Newton steps along it. HSE06 and PBEsol each moved the atoms again, without strain. Each method has its own lattice and elastic constants, and its cutoff's middle is 450 eV in r²SCAN, 390 eV in HSE06 and 390 eV in PBEsol. Each relaxed cell was searched for lower electronic states, with an open shell's net spin held. A strained one starts from the unstrained structure and magnetic order, so another form may come lower under strain. Dipoles come from the stress less the perfect supercell's, averaged over the defect's own symmetry. Charged formation energies have Kumagai and Oba's correction, with r²SCAN's static permittivity and its slope in the strain. Their dipoles take the band edge's own slope, in place of the program's estimated offset. A barrier is a plain difference of energies.", "known_error": "This kind missed its check against measurements. The main methods missed five measured migration volumes, all small, by 93% of their mean size on average. Only one was in a host with a gap, germanium, where r²SCAN has the right sign but over twice the size. No saddle's anisotropy was checked. A migration volume can depend on the supercell's size, mostly in oxides and Ge. In r²SCAN a larger supercell changed 13 of 77 migration volumes by over 10% and 0.5 Å³, with a median of 19% among those. Ten of them were among the 32 in oxides, and two among the five in Ge.", "definitions": "Strain and stress are positive in tension. The conventional cell's a lies along x and its b in the plane of x and y, and tensors are listed as xx, yy, zz, yz, xz and xy. The elastic dipole is minus the formation energy's slope in the strain, with the atoms' chemical potentials fixed. The relaxation volume is that energy's slope in the pressure, where 1 Å³ is 6.24 meV/GPa. It's the crystal's change of volume at a fixed number of sites. An atom's listed neighbours are only its nearest, and may leave out bonds that are over about a tenth longer. A charged defect's values depend on where its electrons go, and have the Fermi level tied to the valence band's top unless they name the conduction band. Where a strain splits either edge, dipoles and slopes take its mean. Germanium's gap and conduction edge are taken at L, as in the real crystal, though a method can put Γ lower. The barrier is the saddle's energy over the lowest form's, which needn't lie beside it, and leaves out the defect's formation. The migration dipole is the saddle's less the mean over the lowest form's orientations, and a positive migration volume means that pressure raises the barrier. Under biaxial strain the crystal is a film on the named plane with a free face, and under uniaxial stress a bar along the named direction with free sides, both by linear elasticity. Slopes are for the printed orientation under each equivalent plane or direction. The series takes at each sign the one that lowers the energy most, as if the defect could turn, and does so for the form and the saddle separately, so it gives the easiest copy of this hop, which needn't be enough for long-range travel. The barrier's slopes hold only while a strain splits the lowest form's orientations by less than kT.", "notes": ["In this host relaxation volumes, and the slopes that follow from them, depend on the supercell's size. In r²SCAN a larger supercell changed 9 of 13 tested states' relaxation volumes in this host by 12 to 36%.", "This charge needn't be the stable one at a given Fermi level."], "host_crystal": {"space_group": "Fd-3m", "a_b_c_Å": {"r²SCAN": [5.676, 5.676, 5.676], "HSE06": [5.686, 5.686, 5.686], "PBEsol": [5.676, 5.676, 5.676]}, "volume_per_atom_Å3": {"r²SCAN": 22.86, "HSE06": 22.98, "PBEsol": 22.85}, "bulk_modulus_GPa": {"r²SCAN": 72, "HSE06": 72, "PBEsol": 68}, "elastic_constants_in_r²SCAN_GPa": {"C11": 127, "C12": 44, "C44": 67}, "band_gap_eV": {"r²SCAN": 0.43, "HSE06": 0.74, "PBEsol": 0.09}, "gap_under_pressure_meV_per_GPa": {"r²SCAN": 46.5, "HSE06": 50.6, "PBEsol": 44.1}}, "lowest_form": {"charge": 2, "net_spin_μB": 2, "structure_in_r²SCAN": {"point_group_within_0.04_Å": "3m", "in_words": "One Hf lies between the sites, with 4 Ge at 2.60 to 2.68 Å and 6 Ge at 2.88 to 2.99 Å. The largest moments, in μB, are 0.61 on Hf, 0.12 on Ge, 0.12 on Ge and 0.12 on Ge.", "nearest_atoms_Å": ["Hf 0.00 0.00 0.00", "Ge -1.54 -1.43 1.54", "Ge 1.43 1.54 1.54", "Ge -1.54 1.54 -1.43", "Ge 1.55 -1.55 -1.55", "Ge 0.02 -0.02 -2.88", "Ge 0.02 -2.88 -0.02", "Ge 2.88 -0.02 -0.02", "Ge -2.99 0.02 0.02", "Ge -0.02 2.99 0.02", "Ge -0.02 0.02 2.99"]}, "Bader_charges_and_volumes_in_r²SCAN": "Hf +1.40 e and 15.8 Å³", "elastic_dipole_eV": {"r²SCAN": [10.8, 10.8, 10.8, 1.2, -1.2, -1.2], "HSE06": [10.2, 10.2, 10.2, 1.0, -1.0, -1.0], "PBEsol": [11.0, 11.0, 11.0, 1.4, -1.4, -1.4]}, "relaxation_volume_Å3": {"r²SCAN": 24.2, "HSE06": 22.7, "PBEsol": 26.0}, "relaxation_volume_with_the_Fermi_level_at_the_conduction_band_Å3": {"r²SCAN": 39.1, "HSE06": 38.9, "PBEsol": 40.1}}, "saddle": {"charge": 2, "net_spin_μB": 2, "structure_in_r²SCAN": {"point_group_within_0.04_Å": "-3m", "in_words": "One Hf lies between the sites, with 6 Ge at 2.61 Å. The largest moments, in μB, are 0.57 on Hf.", "nearest_atoms_Å": ["Hf 0.00 0.00 0.00", "Ge -0.76 -0.76 -2.38", "Ge 0.76 0.76 2.38", "Ge 2.38 -0.76 0.76", "Ge 0.76 -2.38 -0.76", "Ge -0.76 2.38 0.76", "Ge -2.38 0.76 -0.76"]}, "Bader_charges_and_volumes_in_r²SCAN": "Hf +1.41 e and 16.2 Å³", "elastic_dipole_eV": {"r²SCAN": [16.6, 16.6, 16.6, 0.6, 0.6, -0.6], "HSE06": [16.2, 16.2, 16.2, 0.6, 0.6, -0.6], "PBEsol": [16.2, 16.2, 16.2, 0.2, 0.2, -0.2]}, "relaxation_volume_Å3": {"r²SCAN": 37.0, "HSE06": 35.9, "PBEsol": 38.2}, "relaxation_volume_with_the_Fermi_level_at_the_conduction_band_Å3": {"r²SCAN": 51.9, "HSE06": 52.2, "PBEsol": 52.4}}, "hop": {"largest_moves_between_its_ends": "Hf by (1.4, 1.4, -1.4) Å", "barrier_eV": {"r²SCAN": 1.51, "HSE06": 1.61, "PBEsol": 1.52}, "migration_dipole_eV": {"r²SCAN": [5.7, 5.7, 5.7, 0.6, 0.6, -0.6], "HSE06": [6.0, 6.0, 6.0, 0.6, 0.6, -0.6], "PBEsol": [5.2, 5.2, 5.2, 0.2, 0.2, -0.2]}, "migration_volume_Å3": {"r²SCAN": 12.7, "HSE06": 13.3, "PBEsol": 12.2}, "slopes_of_the_barrier": {"meV_per_%_of_biaxial_strain": {"(0 0 1), (0 1 0), (1 0 0)": {"r²SCAN": -74, "HSE06": -78, "PBEsol": -60}}, "meV_per_%_of_strain_under_uniaxial_stress": {"[1 1 0], [1 0 -1], [0 1 -1]": {"r²SCAN": -30, "HSE06": -32, "PBEsol": -26}, "[1 -1 0], [0 1 1], [1 0 1]": {"r²SCAN": -42, "HSE06": -45, "PBEsol": -32}}}, "classical_rates_with_an_assumed_prefactor_of_1e13_per_s": {"at_400_°C": {"log10_of_hops_per_s": {"r²SCAN": 1.7, "HSE06": 1.0, "PBEsol": 1.6}, "factor_at_1_GPa_of_pressure": {"r²SCAN": 0.25, "HSE06": 0.24, "PBEsol": 0.27}, "range_of_the_methods_in_decades": 0.7}}}, "agreement_of_the_methods": "Each of the defect's volumes and slopes has 3 methods. Of the 8 that aren't close to zero, they agree on every sign, and their range is a median 10% of the largest size.", "series_in_r²SCAN": {"hydrostatic_pressure": {"volume_change_%": [-1.5, 0.0, 1.5], "pressure_GPa": [1.12, 0.0, -1.04], "lowest_form": {"mean_distance_from_Hf_to_its_7_nearest_Ge_Å": [2.72, 2.732, 2.743]}, "saddle": {"mean_distance_from_Hf_to_its_6_nearest_Ge_Å": [2.598, 2.606, 2.615]}, "barrier_eV": [1.596, 1.509, 1.425]}, "biaxial_strain_on_(0 0 1)_unless_another_is_named": {"strain_%": [-2.0, -1.0, 0.0, 1.0, 2.0], "stress_GPa": [-3.03, -1.46, 0.0, 1.35, 2.52], "volume_change_per_unit_strain": 1.3, "lowest_form": {"mean_distance_from_Hf_to_its_7_nearest_Ge_Å": [2.716, 2.723, 2.732, 2.742, 2.755]}, "saddle": {"mean_distance_from_Hf_to_its_6_nearest_Ge_Å": [2.603, 2.601, 2.606, 2.615, 2.624]}, "barrier_eV": [1.608, 1.575, 1.509, 1.43, 1.347]}, "uniaxial_stress_along_[1 1 0]_unless_another_is_named": {"strain_%": [-1.0, 0.0, 1.0], "stress_GPa": [-1.42, 0.0, 1.34], "volume_change_per_unit_strain": 0.64, "lowest_form": {"direction": ["[1 1 0]", null, "[1 -1 0]"], "mean_distance_from_Hf_to_its_7_nearest_Ge_Å": [2.726, 2.732, 2.736]}, "saddle": {"direction": ["[1 1 0]", null, "[1 -1 0]"], "mean_distance_from_Hf_to_its_6_nearest_Ge_Å": [2.605, 2.606, 2.614]}, "barrier_eV": [1.547, 1.509, 1.48]}}, "run_times": ["r²SCAN relaxation and search for lower states of the perfect supercell, in the DFT code (256 atoms): 252 s on 32 vCPUs (AMD EPYC).", "r²SCAN relaxation and search for lower states, in the DFT code (257 atoms): 739 s on 32 vCPUs (AMD EPYC).", "r²SCAN relaxations and searches for lower states under strain of the perfect supercell, in the DFT code, 4 runs (256 atoms): 372 to 753 s each on 32 vCPUs (AMD EPYC).", "r²SCAN relaxations and searches for lower states under strain, in the DFT code (257 atoms): 4,938 s on 32 vCPUs (AMD EPYC).", "r²SCAN saddle search and search for lower states, in the DFT code (257 atoms): 4,709 s on 32 vCPUs (AMD EPYC).", "r²SCAN saddle searches and searches for lower states under strain, in the DFT code (257 atoms): 7,509 s on 32 vCPUs (Intel Xeon).", "HSE06 relaxation and search for lower states of the perfect supercell, in the DFT code (256 atoms): 84 s on one H200.", "HSE06 relaxation and search for lower states, in the DFT code (257 atoms): 104 s on one H200.", "HSE06 saddle search and search for lower states, in the DFT code (257 atoms): 111 s on one H200.", "PBEsol relaxation and search for lower states of the perfect supercell, in the DFT code (256 atoms): 150 s on 32 vCPUs (AMD EPYC).", "PBEsol relaxation and search for lower states, in the DFT code (257 atoms): 526 s on 32 vCPUs (AMD EPYC).", "PBEsol saddle search and search for lower states, in the DFT code (257 atoms): 487 s on 32 vCPUs (AMD EPYC)."]}